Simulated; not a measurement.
{"formula": "Bi2O2(TeO3)", "space_group": "Aem2", "property": "point defect", "of": {"defect": "Fe on Te's site"}, "method": {"name": "DD-RSH-CAM supercell at one k-point, with the atoms held where r²SCAN+rVV10 left them after a search in PBEsol, and corrected for its size", "program": "VASP 6.6.1, with our DFT code for the band gap and the permittivities, and pydefect 0.10.1 for the correction", "known_error": "Only four levels of V to Ni in semiconductors were checked, which were 0.5 eV from measured ones on average and up to 1.2."}, "notes": ["Charges from +2 to −4 were calculated, in a supercell of 96 atoms whose images lie 11.5 Å apart. There, at one mean-value k-point, away from Γ, VASP relaxed 34 defect structures with PBEsol, and then, with r²SCAN+rVV10, the best at each charge that the defect held. A relaxation stops, often at its first step in the second functional, once it is predicted to gain under 4 meV more in the first or 8 meV in the second, and that gain is counted. One that runs out of steps may have up to 50 meV left. The size correction (after Kumagai and Oba) uses a static permittivity of 17 to 51 by axis.", "Where Fe has a partly filled d or f shell, its levels are less sure, since its structures and spins are r²SCAN's, and a hybrid too can misplace such a shell.", "Only the nearest neighbours are listed, so longer bonds may be left out.", "In our tests on nine oxides of Zn, Cd or main-group metals, DD-RSH-CAM's gap was always wider than the measured one, by 0.7 eV on average. So this gap may be too wide, and levels may lie nearer one edge or both than is given.", "The remaining notes are on the crystal's structure and ground state.", "Without spin–orbit coupling, a wide gap in r²SCAN+rVV10 of an oxide of Bi is typically within about 10% of the measured edge of absorption."], "caution": "Some of these results are doubtful; see the notes after them.", "values": {"host_band_gap_eV": 3.78, "stable_charges": null, "transition_levels": [{"charges": "+2/-1", "above_valence_band_eV": null, "below_conduction_band_eV": null}, {"charges": "-1/-2", "above_valence_band_eV": 2.86, "below_conduction_band_eV": 0.93}]}, "structure": {"cell": {"a": 11.542, "b": 16.442, "c": 5.497}, "sites": [["Bi", "4c", 0.1208, 0.25, 0], ["Bi", "4c", 0.3763, 0.25, 0.4822], ["Bi", "8d", 0.1088, 0.085, 0.4682], ["Te", "8d", 0.3685, 0.0797, 0.9602], ["O", "4a", 0, 0, 0.2671], ["O", "4c", 0.2095, 0.25, 0.3492], ["O", "8d", 0.0186, 0.1606, 0.1884], ["O", "8d", 0.2349, 0.0454, 0.1216], ["O", "8d", 0.2965, 0.1593, 0.7682], ["O", "8d", 0.4336, 0.1449, 0.2061]], "relaxed_in": "r²SCAN+rVV10", "starting_structure": "a measured one from the Crystallography Open Database"}, "ground_state": {"method": "r²SCAN+rVV10", "program": "our DFT code", "energy_above_hull_meV_per_atom": 0, "magnetic_order": "none"}, "notes_on_the_results": {"notes": ["VASP then ran DD-RSH-CAM on five of the defect's structures and on the perfect cell, with the atoms held. Those are the states that were stable in r²SCAN or might become so, and the hybrid hasn't tested any other charge. The valence-band top is the perfect cell's highest level, moved by r²SCAN's step from its k-point to the true top, and the gap of 3.8 eV is DD-RSH-CAM's by our DFT code. These values leave out spin–orbit coupling, which narrows the ground state's gap by 0.07 eV. DD-RSH-CAM's share of exact exchange falls from 100% at short range to 19% at long range, which is the inverse of the crystal's electronic permittivity, and is half way between at 0.4 Å.", "As the Fermi level rises through the gap, the defect's charge seems to go from +2 to −1, then −2. (+2/−1) isn't settled: at a charge of 0, a further hole may well be held like the one before it, but this method can't show by how much. Whatever that state's energy, the charges +1 and −1 cross 0.07 eV above the valence-band top and 3.71 eV below the conduction-band bottom, so the acceptor level is at least that deep. The charge of +2 may not be stable at all, since the state at a charge of 0 may lie lower. (−1/−2) lies 2.86 eV above the valence-band top and 0.93 eV below the conduction-band bottom.", "Counting from the valence-band top, the study from r²SCAN+rVV10's energies, in HSE06's gap of 3.1 eV, has (+2/0) at 1.29 eV; (0/−1) at 1.44 eV; (−1/−2) at 2.08 eV. That puts (+2/0) 1.85 eV, (0/−1) 1.70 eV and (−1/−2) 1.07 eV below HSE06's conduction-band bottom.", "At a charge of −2, with four unpaired electrons and 93% of the atoms' spin on one Fe, it has 3 O at 1.86 Å, where Te had 3 O at 1.87 Å, and lies 0.7 Å off the site. At a charge of −1, with five unpaired electrons and 89% of the atoms' spin on one Fe, it has 3 O at 1.80 to 1.83 Å, where Te had 3 O at 1.87 Å, and lies 0.5 Å off the site. At a charge of +2, with two unpaired electrons and 67% of the atoms' spin on one Fe, it has 4 O at 1.64 to 1.71 Å, where Te had 3 O at 1.87 Å, and lies 1.1 Å off the site, and one O atom has moved 1.2 Å towards the defect's site.", "At a charge of +2, DD-RSH-CAM leaves a force of 3.1 eV/Å, net of any in the perfect cell, on an atom, so that state might gain up to some tenths of an eV by relaxing.", "These further numbers aren't settled. By DD-RSH-CAM's own states, at +2, +1, 0, −1 and −2, (0/−1) lies 0.94 eV inside the valence band, and (+2/−1) lies 0.53 eV above the valence-band top."]}, "run_times": {"this_property": ["Our DFT code, r²SCAN DFPT permittivity and Born charges with their ground state (32 atoms, 45 k-points, further k-points of its own for the field's response): 54 s on 16 vCPUs (AMD EPYC).", "Our DFT code, RPA@r²SCAN dielectric matrix at one q-point with its ground state (32 atoms, 3 k-points, 2,176 empty bands, 100 eV screening cutoff): 2.8 min on 16 vCPUs (AMD EPYC).", "Our DFT code, DD-RSH-CAM single point (32 atoms, 24 k-points): 2.2 min on 32 vCPUs (AMD EPYC).", "Our DFT code, DD-RSH-CAM's screened stand-in single point with band energies (32 atoms, 24 k-points, bands at 1 k-point): 2.9 min on 32 vCPUs (AMD EPYC).", "Our DFT code, r²SCAN single point (32 atoms, 24 k-points): 40 s on 4 vCPUs (Intel Xeon 6975P-C).", "Our DFT code, r²SCAN single point (32 atoms, 96 k-points): 19 s on 16 vCPUs (AMD EPYC).", "Our DFT code, r²SCAN single point with band energies, 3 runs (32 atoms): from 35 s (48 k-points, bands at 4 k-points) to 1.9 min (24 k-points, bands at 28 k-points) on 4 vCPUs, summing to 3.4 min.", "Our DFT code, HSE06 single point with band energies (32 atoms, 24 k-points, bands at 1 k-point): 2.4 min on 32 vCPUs (AMD EPYC).", "Our DFT code, r²SCAN DFPT Γ-point phonons, permittivity and Born charges with their ground state (32 atoms, 45 k-points, further k-points of its own for the field's response): 11 s on one H100 GPU.", "Our DFT code, r²SCAN DFPT Γ-point phonons with their ground state (32 atoms, 120 k-points): 6.2 min on 16 vCPUs (AMD EPYC).", "pydefect, finite-size charge corrections, 43 runs: 2 to 4 s each on 4 vCPUs, summing to 1.9 min.", "Its runs, timed or not, include those on the perfect crystal, and the semilocal search for the defect's structures."]}}